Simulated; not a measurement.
{"formula": "Ta6Ru5Rh", "space_group": "C2/m", "property": "plasma frequency and Fermi velocity", "method": {"name": "r²SCAN", "program": "The DFT code and BoltzTraP2 26.3.1", "known_error": "In our tests on 28 metals, its plasma frequencies missed the measured ones by 13% in the median and were mostly too high, most of all in the magnets Fe and FeSn, at 1.7 and 2.6 times the measured."}, "notes": ["BoltzTraP2 interpolated the bands from 2240 irreducible k-points. The sums over the Fermi surface are at 300 K, without spin–orbit coupling. The plasma frequency is Drude's, unscreened. All electrons are taken to have one mean free path λ, which isn't calculated. Correlations that make electrons heavier are left out."], "values": {"plasma_frequency_eV": 3.5, "rms_fermi_velocity_1e5_m_per_s": 3.98, "resistivity_times_mean_free_path_1e-16_ohm_m2": 18.1, "lowest_plasma_frequency_eV": 3.07, "highest_plasma_frequency_eV": 4.04, "resistivity_times_mean_free_path_along_best_axis_1e-16_ohm_m2": 13.9, "resistivity_times_mean_free_path_along_worst_axis_1e-16_ohm_m2": 26.0}, "structure": {"cell": {"a": 14.348, "b": 4.31, "c": 6.999, "beta": 119.21}, "sites": [["Ta", "4i", 0.159, 0, 0.912], ["Ta", "4i", 0.1805, 0, 0.4307], ["Ta", "4i", 0.4758, 0, 0.7314], ["Ru", "2a", 0, 0, 0], ["Ru", "4i", 0.3328, 0, 0.8647], ["Ru", "4i", 0.3367, 0, 0.3038], ["Rh", "2c", 0, 0, 0.5]], "relaxed_in": "r²SCAN", "starting_structure": "a calculated one from the Alexandria database"}, "ground_state": {"method": "r²SCAN", "program": "dft", "energy_above_hull_meV_per_atom": 16, "magnetic_order": "none"}, "notes_on_the_results": {"notes": ["The plasma frequency is 4.04 eV along b, 3.32 at 20° from the normal to the ab plane and 3.07 along [10−1], with a root mean square of 3.50. On their own k-mesh, these sums have 0.47 states per eV and atom at the Fermi level.", "The resistivity times λ is 13.9 × 10⁻¹⁶ Ω m² along b, 18.0 at 12° from c and 26.0 at 12° from the normal to the bc plane, with a harmonic mean of 18.1."]}, "run_times": {"this_property": ["r²SCAN single point with band energies, 9 runs (12 atoms, 240 k-points): from 13 s (bands at 112 k-points) to 31 s (bands at 746 k-points) on 16 vCPUs (AMD EPYC), summing to 3.6 min.", "BoltzTraP2, band interpolation and Boltzmann transport, 4 runs (12 atoms, 7 bands): from 4 s (112 irreducible k-points) to 25 s (2,240 irreducible k-points) on 4 vCPUs, summing to 40 s.", "Together these used 60 vCPU-minutes."]}}